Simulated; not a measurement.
{"formula": "Sr6As3F", "space_group": "Cmc2_1", "property": "orbital make-up of the electronic states", "method": {"name": "r²SCAN+rVV10, with Löwdin's projections of the states", "program": "our DFT code", "known_error": "In our tests on 61 crystals, our DFT code and VASP agreed within 0.05 eV on a centre and 1 point on a share nine times in ten, but another choice of orbitals often changes a share by 10 to 60% of itself, and typically moves a centre by 0.1 eV, or by 0.3 for an early metal's d and 0.7 for a metal's p."}, "notes": ["Our DFT code projects the states on free atoms' orbitals, made orthogonal by Löwdin's method, and our own script averages over energy, so counts and shares are approximate.", "A shell's centre is the mean energy of the middle 80% of its filled states, over all its element's atoms, and its marks are the means around their 10% and 90% points. Its count includes its share of the bonds, so a formally empty shell has one too.", "What a shell has below the lowest energy that is counted, as in the 2s bands of N, O and F, is left out, so its count can be short.", "Energies are from the Fermi level, and states are counted down to −12 eV, or −17 for As 4s. A shell may have gaps between its marks, so its centre is a mean and needn't be a level. Weight in a distant band can pull a mark far out, and the centre too.", "Densities of states are of both spins, and are converged to about 5%, except beside narrow peaks and in dips. Those at the Fermi level are averaged over about 0.1 eV, so beside a steep edge they take in its tail.", "The rest of the states lies in shells that aren't named, such as most elements' outer s, or in no orbital, as between the atoms. Most metals' empty p shells aren't projected on, so their neighbours' counts and shares take in part of that weight.", "The empty d shell of Sr is projected on for the shares, and not for the counts.", "The d shell of Sr is wide enough to take in part of the neighbours' states, so its weight at the Fermi level can be too high.", "The remaining notes are on the crystal's structure and ground state.", "r²SCAN+rVV10 can give a metal moments that are too large, or that the real one lacks, and can choose the wrong order."], "caution": "The crystal's structure or ground state is in some doubt; see the notes after the results.", "values": {"filled_shells": {"As 4s": {"electrons_per_atom": 1.8, "centre_eV": -10.54, "lower_mark_eV": -10.7, "upper_mark_eV": -10.1}, "As 4p": {"electrons_per_atom": 4.9, "centre_eV": -2.5, "lower_mark_eV": -3.3, "upper_mark_eV": -2.0}, "F 2p": {"electrons_per_atom": 5.8, "centre_eV": -7.84, "lower_mark_eV": -7.9, "upper_mark_eV": -7.8}}, "states_at_the_fermi_level_per_eV_per_atom": 0.36, "mean_states_per_eV_per_atom_in_ranges_from_the_fermi_level": {"−1.5 to 0 eV": 0.13, "−0.3 to 0 eV": 0.4, "0 to 0.3 eV": 0.35, "0 to 1.5 eV": 0.63}, "shares_at_the_fermi_level_percent": {"Sr 4d": 62, "As 4p": 12, "As 4s": 2, "F 2p": 1, "the rest": 23}, "states_at_the_fermi_level_per_eV_per_atom_of_its_element": {"Sr 4d": 0.37, "As 4s": 0.021, "As 4p": 0.14, "F 2p": 0.03}}, "structure": {"cell": {"a": 12.051, "b": 15.012, "c": 7.275}, "sites": [["Sr", "4a", 0, 0.0427, 0], ["Sr", "4a", 0, 0.2213, 0.4839], ["Sr", "8b", 0.1593, 0.2687, 0.9783], ["Sr", "8b", 0.1626, 0.4783, 0.4718], ["As", "4a", 0, 0.3875, 0.7532], ["As", "8b", 0.1752, 0.107, 0.6952], ["F", "4a", 0, 0.1937, 0.135]], "relaxed_in": "r²SCAN+rVV10", "starting_structure": "a calculated one from the Alexandria database"}, "ground_state": {"method": "r²SCAN+rVV10", "program": "our DFT code", "energy_above_hull_meV_per_atom": 113, "magnetic_order": "ferromagnetic", "kind_of_order_is_decided_in_this_method": false}, "notes_on_the_results": {"notes": ["Within 1.5 eV of the Fermi level the density of states, per eV and atom and averaged over about 0.1 eV, is highest (0.86) at +0.70 eV. Unaveraged, it is under 0.002, as in a gap or a very light band, from about −1.78 to −1.33 eV.", "The remaining notes are on the crystal's structure and ground state.", "The magnetic order is undecided, since the lowest states are too close to rank with confidence."]}, "run_times": {"this_property": ["Our DFT code, r²SCAN+rVV10 single point with density of states, 2 runs (20 atoms, 80 k-points, 441-point k-mesh for the density of states, spin-polarised): 11 to 12 min each on 16 vCPUs (Intel Xeon).", "Of these, the runs added for the analysis of the shells (methods run: r²SCAN+rVV10) used 3.3 vCPU-hours.", "Of these, the runs added for the analysis of the Fermi level (methods run: r²SCAN+rVV10) used 2.8 vCPU-hours.", "A calculation may also rest on runs that weren't added for it."]}}